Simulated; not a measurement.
{"material": "amorphous SiO₂/largely crystalline HfO₂ with an oxide layer of 75% Be and 25% Th", "family": "dipole layers between amorphous silica and largely crystalline hafnia", "design": {"dopant": "Be", "codopant": "Th", "share": 25}, "added_cations_1e14_per_cm2": {"Be": 5.44, "Th": 1.81}, "method": "Learned potentials made this structure. NEP89 quenched the two films, and PET-MAD relaxed them, and then, with every mass set to 25 u, melted the middle of the stack at 5000 K, held it at 3200 K for 4.5 ps, cooled it to 1400 K in 9 ps and then to 100 K, and relaxed it. r²SCAN at 500 eV (PAW, Γ point, dipole correction) then relaxed it for up to 12 steps, towards 0.12 eV/Å. Atoms tagged 0 stayed where the potentials put them, and those tagged 2 moved as one body. The undoped stacks' and crystalline oxides' values were calculated beforehand in the DFT code, with the same PAW files. A threshold shift is the vacuum step of a blank, which is the same stack with a layer of HfO₂, less this stack's.", "check_against_measurements": "This method missed its check: for six elements, differences between mean shifts were 0.32 V off, where 0.25 was allowed and predicting no change gives 0.44. That supports a large change's direction, and not its size. The other quantities are unchecked. No measured shift was compared for Be. No measured shift was compared for Th.", "limits": "There is no silicon channel, gate metal or fixed charge, and the layer was put at the interface by hand. The potentials have no explicit long-range electrostatics. PET-MAD's energies favour large dipoles more than r²SCAN's do, so it probably exaggerates differences between layers. The slab's free faces can set its gap. The melt's height is fixed by an assumed volume for each oxide, which the added thickness mostly repeats.", "note": "This is one small glass. Its step scatters from glass to glass by 0.6 to 1.2 V, depending on the layer, so only the mean of many is a prediction. A state's shares are as the DFT code divides it among the atoms, and another division would give other shares.", "zero_of_the_shifts": "The blank only adds HfO₂ to HfO₂, which should shift nothing, yet its vacuum step lies 0.26 ± 0.05 V from that of the stack with no layer, for an unknown cause. So the zero of these shifts is unsure by about that much, and those from the blank were mostly more negative than the measured ones. This layer's mean shift is negative from the blank and positive from the stack with no layer, so the calculation doesn't show which way it moves a threshold.", "threshold_shift_of_all_cells_V": {"mean": -0.109, "standard_error": 0.065, "cells": 127, "mean_from_the_stack_with_no_layer": 0.157}, "r2SCAN": {"vacuum_step_hafnia_less_silica_eV": -2.417, "slab_gap_eV": 3.864, "highest_filled_state_shares": {"O": 0.95, "Si": 0.03, "Hf": 0.0, "Be": 0.02, "Th": 0.0}, "lowest_empty_state_shares": {"O": 0.39, "Si": 0.0, "Hf": 0.6, "Be": 0.0, "Th": 0.0}, "threshold_shift_V": 1.451, "largest_force_left_eV_per_angstrom": 0.089, "dopants": {"Be": {"effective_coordination_number": 3.15, "oxygen_bond_angstrom": 1.572, "share_of_its_oxygens_on_Si": 0.81, "share_of_its_oxygens_on_Hf": 0.44}, "Th": {"effective_coordination_number": 6.88, "oxygen_bond_angstrom": 2.407, "share_of_its_oxygens_on_Si": 0.19, "share_of_its_oxygens_on_Hf": 0.94}}, "Si_O_Si_bridges": 39, "oxygens_on_one_Si": 19, "O_O_bonds": 0}, "HSE06_on_that_structure": {"vacuum_step_hafnia_less_silica_eV": -2.542, "slab_gap_eV": 4.987}, "structure_from_the_learned_potentials": {"cell_angstrom": [10.5, 10.5, 28.0], "elements": "O Si Si Si O O O Si O O O O O O O Si O O Si Si O O Si O O Si O O Si O Si O Si O Si O O O Si O O O O O Si Si O O O Si O O O O Si O O Si O O O O O Si O Si O Si Si Si O O O O Hf O O O Hf Hf O Hf O Hf Hf O O Hf O O O O Hf O O O O Hf Hf O O O Hf O O Hf O O O O Hf O Hf Hf O O Hf Hf Hf O O O O O O O O O Hf O O Hf Hf Hf Hf O O O O Hf O O O O O Be O O O O Th Be Be O O Be O O Th O Be Be", "tags": "000101011001010100111011011100010111100000010000100101010111101011000101121212111112222212121112122222221121222112121211212212111121221211222111111111111111111111", "positions_angstrom": [[7.743, 0.365, 5.655], [9.655, 6.299, 8.274], [7.18, 1.645, 6.53], [6.062, 4.92, 12.909], [1.966, 5.513, 5.857], [2.624, 3.944, 9.795], [10.245, 7.582, 7.489], [0.523, 1.228, 10.196], [9.145, 2.726, 14.21], [6.762, 8.245, 5.461], [7.498, 1.3, 8.108], [9.564, 0.575, 10.413], [8.402, 5.485, 7.623], [1.936, 9.162, 14.09], [0.429, 5.288, 8.196], [3.981, 1.759, 14.374], [3.124, 0.401, 6.882], [3.268, 7.054, 7.62], [8.536, 8.265, 13.526], [1.447, 4.099, 10.915], [6.87, 3.629, 13.528], [9.973, 4.476, 5.904], [1.924, 9.23, 10.404], [3.018, 8.771, 11.524], [5.882, 6.712, 7.448], [10.325, 6.878, 10.934], [3.606, 9.517, 16.691], [7.188, 10.177, 10.232], [1.796, 0.036, 7.752], [5.55, 1.588, 6.331], [4.544, 6.226, 8.206], [9.583, 7.092, 12.364], [3.195, 3.532, 8.298], [9.223, 6.749, 9.748], [9.25, 1.324, 15.022], [8.497, 9.406, 12.345], [0.55, 2.74, 10.789], [1.057, 1.199, 8.646], [6.973, 10.341, 8.657], [4.412, 6.795, 5.321], [4.245, 4.676, 7.824], [9.366, 8.758, 5.47], [4.045, 2.17, 8.407], [0.735, 8.141, 10.532], [7.913, 9.271, 6.05], [8.308, 4.665, 6.226], [7.144, 5.593, 5.422], [2.264, 9.379, 8.797], [2.174, 4.219, 12.385], [2.872, 6.86, 6.042], [5.365, 10.351, 8.299], [4.742, 6.36, 9.775], [7.734, 9.245, 7.699], [1.52, 0.203, 10.967], [6.051, 6.814, 5.836], [7.853, 1.472, 12.172], [7.751, 3.126, 6.2], [2.686, 8.126, 12.977], [7.022, 8.582, 14.31], [9.82, 8.707, 14.519], [1.008, 3.024, 16.649], [1.903, 3.441, 7.286], [6.213, 9.423, 16.844], [0.908, 4.65, 6.763], [0.537, 5.421, 10.894], [0.582, 9.619, 14.857], [0.64, 10.018, 6.78], [0.274, 8.526, 6.289], [4.538, 0.976, 7.449], [8.279, 0.179, 11.346], [1.712, 7.989, 5.652], [1.8, 6.83, 12.915], [5.598, 5.522, 14.361], [2.334, 5.788, 20.857], [5.237, 9.108, 15.0], [10.307, 2.293, 20.651], [3.643, 7.616, 18.625], [2.335, 9.288, 20.86], [5.175, 2.172, 18.605], [9.988, 4.134, 15.716], [1.113, 0.587, 18.713], [10.3, 5.678, 18.554], [8.782, 9.199, 17.204], [3.801, 9.287, 22.258], [6.465, 0.544, 21.156], [7.58, 2.295, 20.858], [5.052, 5.793, 20.674], [6.465, 7.542, 21.156], [6.473, 2.278, 16.992], [5.096, 0.541, 22.63], [2.684, 1.537, 15.357], [7.911, 4.044, 22.674], [7.678, 0.469, 17.249], [5.785, 4.034, 19.122], [1.006, 3.997, 19.12], [7.578, 9.294, 20.861], [9.364, 1.837, 16.589], [3.8, 2.287, 22.258], [9.057, 2.292, 22.238], [10.35, 7.542, 22.605], [7.909, 0.545, 22.673], [10.306, 5.791, 20.651], [3.8, 5.787, 22.256], [5.052, 9.293, 20.674], [8.715, 6.731, 18.171], [10.257, 9.466, 18.455], [2.652, 7.537, 22.674], [3.863, 0.437, 18.754], [2.653, 4.037, 22.674], [5.096, 7.539, 22.631], [1.221, 0.537, 21.139], [6.174, 7.525, 18.928], [6.409, 3.918, 15.683], [1.221, 4.037, 21.136], [0.823, 7.647, 18.794], [2.652, 0.537, 22.679], [2.57, 0.665, 17.21], [9.057, 5.791, 22.238], [10.305, 2.431, 18.45], [3.474, 2.552, 17.65], [10.351, 4.039, 22.606], [9.08, 0.689, 18.772], [10.348, 0.542, 22.606], [5.096, 4.041, 22.632], [6.043, 5.37, 16.978], [5.053, 2.294, 20.675], [6.359, 0.474, 18.97], [9.256, 4.028, 17.96], [4.952, 5.878, 18.588], [3.265, 5.261, 17.592], [2.335, 2.286, 20.86], [2.802, 3.857, 16.239], [1.22, 7.538, 21.136], [9.056, 9.292, 22.238], [4.921, 9.212, 18.471], [7.58, 5.793, 20.859], [7.894, 0.507, 15.174], [8.484, 6.748, 14.321], [7.911, 7.542, 22.673], [6.465, 4.043, 21.157], [10.306, 9.292, 20.651], [2.881, 5.507, 14.907], [8.173, 4.818, 15.773], [4.124, 7.828, 13.712], [4.647, 7.304, 16.015], [5.398, 5.749, 10.938], [4.512, 3.147, 15.192], [0.956, 9.553, 16.514], [4.76, 4.54, 11.972], [6.679, 5.919, 11.832], [2.414, 7.324, 16.768], [1.766, 5.415, 13.524], [7.963, 2.596, 13.115], [0.588, 5.724, 16.676], [0.21, 5.081, 14.084], [3.604, 3.586, 12.348], [0.12, 0.628, 14.535], [4.924, 0.466, 14.505], [7.545, 7.165, 16.467], [3.75, 2.194, 12.885], [9.699, 6.136, 13.592], [4.324, 6.408, 14.683]]}, "structure_after_r2SCAN": {"cell_angstrom": [10.5, 10.5, 28.0], "elements": "O Si Si Si O O O Si O O O O O O O Si O O Si Si O O Si O O Si O O Si O Si O Si O Si O O O Si O O O O O Si Si O O O Si O O O O Si O O Si O O O O O Si O Si O Si Si Si O O O O Hf O O O Hf Hf O Hf O Hf Hf O O Hf O O O O Hf O O O O Hf Hf O O O Hf O O Hf O O O O Hf O Hf Hf O O Hf Hf Hf O O O O O O O O O Hf O O Hf Hf Hf Hf O O O O Hf O O O O O Be O O O O Th Be Be O O Be O O Th O Be Be", "tags": "000101011001010100111011011100010111100000010000100101010111101011000101121212111112222212121112122222221121222112121211212212111121221211222111111111111111111111", "positions_angstrom": [[7.743, 0.365, 5.655], [9.655, 6.299, 8.274], [7.18, 1.645, 6.53], [6.363, 4.849, 12.699], [1.966, 5.513, 5.857], [2.672, 3.882, 9.802], [10.245, 7.582, 7.489], [0.569, 1.159, 10.198], [9.485, 2.608, 13.992], [6.762, 8.245, 5.461], [7.498, 1.3, 8.108], [9.607, 0.507, 10.281], [8.402, 5.485, 7.623], [2.334, 9.036, 13.999], [0.429, 5.288, 8.196], [4.338, 1.647, 14.126], [3.124, 0.401, 6.882], [3.268, 7.054, 7.62], [8.881, 8.146, 13.392], [1.544, 3.985, 10.955], [7.235, 3.589, 13.281], [9.973, 4.476, 5.904], [2.008, 9.176, 10.388], [3.205, 8.748, 11.408], [5.882, 6.712, 7.448], [10.469, 6.768, 10.886], [3.992, 9.409, 16.502], [7.213, 10.11, 10.221], [1.796, 0.036, 7.752], [5.55, 1.588, 6.331], [4.544, 6.226, 8.206], [9.78, 6.968, 12.344], [3.195, 3.532, 8.298], [9.299, 6.704, 9.777], [9.63, 1.202, 14.785], [8.769, 9.25, 12.172], [0.628, 2.639, 10.87], [1.057, 1.199, 8.646], [6.973, 10.341, 8.657], [4.412, 6.795, 5.321], [4.245, 4.676, 7.824], [9.366, 8.758, 5.47], [4.045, 2.17, 8.407], [0.901, 8.01, 10.517], [7.913, 9.271, 6.05], [8.308, 4.665, 6.226], [7.144, 5.593, 5.422], [2.264, 9.379, 8.797], [2.41, 4.104, 12.345], [2.872, 6.86, 6.042], [5.365, 10.351, 8.299], [4.75, 6.372, 9.775], [7.734, 9.245, 7.699], [1.532, 0.111, 10.989], [6.051, 6.814, 5.836], [8.019, 1.302, 12.156], [7.751, 3.126, 6.2], [3.006, 8.018, 12.837], [7.354, 8.431, 14.124], [10.198, 8.669, 14.3], [1.446, 2.813, 16.484], [1.903, 3.441, 7.286], [6.596, 9.315, 16.626], [0.908, 4.65, 6.763], [0.618, 5.293, 10.927], [0.958, 9.547, 14.685], [0.64, 10.018, 6.78], [0.274, 8.526, 6.289], [4.538, 0.976, 7.449], [8.393, 0.043, 11.266], [1.712, 7.989, 5.652], [2.101, 6.732, 12.803], [5.976, 5.437, 14.178], [2.798, 5.642, 20.646], [5.594, 9.016, 14.783], [10.772, 2.147, 20.439], [4.075, 7.49, 18.429], [2.799, 9.143, 20.649], [5.634, 2.046, 18.38], [10.347, 3.939, 15.585], [1.566, 0.445, 18.546], [10.747, 5.533, 18.356], [9.152, 9.036, 17.062], [4.265, 9.141, 22.046], [6.929, 0.398, 20.944], [8.045, 2.15, 20.647], [5.517, 5.648, 20.462], [6.929, 7.396, 20.945], [6.873, 2.135, 16.743], [5.56, 0.395, 22.419], [3.082, 1.385, 15.145], [8.375, 3.898, 22.463], [8.1, 0.334, 17.035], [6.248, 3.896, 18.92], [1.466, 3.84, 18.921], [8.042, 9.148, 20.65], [9.756, 1.747, 16.351], [4.265, 2.141, 22.046], [9.522, 2.147, 22.027], [10.814, 7.397, 22.394], [8.374, 0.4, 22.462], [10.77, 5.646, 20.439], [4.264, 5.642, 22.044], [5.517, 9.147, 20.463], [9.168, 6.574, 18.002], [10.673, 9.321, 18.246], [3.117, 7.391, 22.463], [4.31, 0.332, 18.55], [3.117, 3.892, 22.462], [5.56, 7.393, 22.42], [1.685, 0.392, 20.927], [6.608, 7.379, 18.689], [6.782, 3.796, 15.441], [1.685, 3.892, 20.924], [1.282, 7.503, 18.578], [3.116, 0.391, 22.467], [2.996, 0.578, 17.018], [9.522, 5.646, 22.027], [10.764, 2.277, 18.248], [3.95, 2.446, 17.412], [10.815, 3.893, 22.395], [9.531, 0.558, 18.537], [10.812, 0.396, 22.395], [5.56, 3.895, 22.421], [6.392, 5.204, 16.769], [5.518, 2.148, 20.464], [6.813, 0.34, 18.766], [9.713, 3.876, 17.773], [5.356, 5.729, 18.392], [3.677, 5.141, 17.403], [2.8, 2.14, 20.649], [3.19, 3.748, 16.052], [1.684, 7.393, 20.925], [9.521, 9.146, 22.027], [5.328, 9.091, 18.263], [8.044, 5.647, 20.648], [8.323, 0.323, 14.979], [8.904, 6.686, 14.374], [8.375, 7.396, 22.461], [6.929, 3.897, 20.945], [10.77, 9.146, 20.439], [3.272, 5.424, 14.744], [8.551, 4.634, 15.611], [4.472, 7.708, 13.508], [5.05, 7.205, 15.822], [5.548, 5.729, 10.829], [4.868, 3.043, 14.937], [1.305, 9.471, 16.341], [5.001, 4.474, 11.85], [6.898, 5.884, 11.616], [2.82, 7.204, 16.578], [2.087, 5.324, 13.433], [8.289, 2.511, 12.931], [1.073, 5.516, 16.51], [0.548, 4.969, 13.995], [3.852, 3.493, 12.17], [0.537, 0.56, 14.323], [5.311, 0.37, 14.252], [7.877, 7.043, 16.363], [4.045, 2.08, 12.644], [10.035, 6.027, 13.577], [4.708, 6.311, 14.494]]}, "run_times": ["melt and quench of 2 cells with the learned potential PET-MAD, 64 runs (162 atoms): 2,350 to 7,315 s each on 4 vCPUs (AMD EPYC, Intel Xeon).", "r²SCAN relaxation, 128 runs (162 atoms): 141 to 1,270 s each on 16 vCPUs (AMD EPYC, Intel Xeon).", "HSE06 single point, 4 runs (162 atoms): 645 to 1,052 s each on 16 vCPUs (AMD EPYC, Intel Xeon)."]}